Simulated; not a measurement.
{"material": "amorphous Hf₃₉La₃₁Zr₃₀ oxynitride with 38% N", "family": "amorphous high-κ oxides", "design": {"base": "Zr", "second": "La", "second_percent": 31, "third": "Hf", "third_percent": 39, "fourth": null, "fourth_percent": 0, "nitrogen": 38}, "nominal_atomic_percent": {"Hf": 15.29, "La": 12.15, "N": 23.1, "O": 37.69, "Zr": 11.76}, "method": "One cell of this glass, which learned potentials quenched from the melt and DFT then relaxed. One cell's values scatter about the glass's. Springs kept the hot anions from pairing. So fast a quench leaves more disorder than a real glass has, and the composition may really crystallise or unmix. VASP then calculated the cells in r²SCAN+rVV10 at one k-point, without spin. A cell counts as relaxed if no force is over 0.15 eV/Å. A learned potential proposes how the ions follow a strain or a field, and directions in which it slides are pinned. That can leave one cell's modulus a fifth too high. The moduli are Voigt's averages, an upper bound. Neighbours are counted within 1.32 times the cation's usual distance to its three nearest anions, and their means are over the cations. The mean bond length averages each kind of bond's median. The formation energy is from the elements' crystals and molecules, whose runs had their own cutoff and k-meshes, with no correction. The electrons' responses are plain r²SCAN's. The spectrum is of independent electrons on a finer mesh, with the empty bands raised by HSE06's shift. Tauc's line is fitted where α is 30,000 to 200,000 per cm, and no gap is given where it ends well below the cells' lowest transitions. The index is at 633 nm, from ε∞ in a finite field, with that spectrum's dispersion.", "check_against_measurements": {"summary": "Against measurements on dense films and bulk glasses of oxides and oxynitrides, this method's mean error, and its root-mean-square error in a change, were: density 1% low and 5% (45 cases); Young's modulus 18% low and 21% (29 cases); index 1% high and 3% (34 cases); dielectric constant κ 3% low and 37% (76 cases); Tauc gap 13% low and 23% (31 cases, and 1 with no value). Over amorphous materials of all sorts, they were 1% high and 2% for 50 bond lengths, and 1% high and 13% for 53 coordination numbers. No formation energy or thermal conductivity was compared.", "properties": {"density": {"bar": "met", "least_change_taken_as_resolved": "12%"}, "Young's modulus": {"bar": "missed, with an error in a change of 21% (23% among films), against a bar of 11% and 64% for predicting no change", "least_change_taken_as_resolved": "26%"}, "refractive index": {"bar": "missed, with an error in a change of 4.1% among films, against a bar of 3.5% and 19% for predicting no change", "least_change_taken_as_resolved": "7%"}, "dielectric constant κ": {"bar": "missed, with an error in a change of 37% (45% among films), against a bar of 15% and 90% for predicting no change", "least_change_taken_as_resolved": "57%"}, "Tauc gap": {"bar": "missed, with an error in a change of 23%, against a bar of 9% and 39% for predicting no change", "least_change_taken_as_resolved": "26%"}, "mean bond length": {"bar": "missed, with an error in a change of 2.7% among films, against a bar of 2% and 22% for predicting no change", "least_change_taken_as_resolved": "4%"}, "mean coordination number": {"bar": "missed, with an error in a change of 13% (15% among films), against a bar of 10% and 69% for predicting no change", "least_change_taken_as_resolved": "17%"}}}, "known_limit": "In the comparison with measurements, five of nine films with much La or Zr had a calculated κ of 1.6 to 1.8 times the measured one, though two of LaLuO₃ had a third too little. So a rise in κ that comes from adding either may not be real.", "atoms_in_the_cell": {"Hf": 16, "La": 12, "N": 24, "O": 38, "Zr": 12}, "density_g_per_cm3": 7.183, "youngs_modulus_gpa": 102.695, "mean_coordination": 5.875, "mean_bond_length_angstrom": 2.254, "formation_energy_ev_per_atom": -2.881, "static_dielectric_constant": 24.32, "refractive_index": 2.361, "tauc_gap_ev": 3.375, "bulk_modulus_gpa": 103.519, "shear_modulus_gpa": 38.472, "electronic_dielectric_constant": 5.243, "hse06_gap_between_levels_at_gamma_ev": 3.553, "failures": [], "structure_from_the_learned_potential": {"cubic_cell_side_angstrom": 11.524, "positions_angstrom": {"Hf": [[9.364, 4.383, 2.021], [8.093, 6.394, 4.453], [1.148, 7.148, 3.01], [0.387, 10.284, 4.489], [6.11, 4.502, 1.896], [7.068, 2.054, 0.047], [3.559, 9.794, 3.208], [6.398, 0.734, 5.591], [2.959, 5.445, 7.392], [9.046, 5.603, 7.371], [6.976, 4.914, 10.392], [6.649, 9.17, 3.483], [1.401, 4.277, 1.616], [0.563, 10.864, 7.821], [1.71, 0.793, 2.398], [9.717, 8.317, 2.702]], "La": [[0.31, 3.311, 5.017], [0.336, 6.281, 10.75], [3.862, 2.757, 11.204], [6.187, 7.96, 0.46], [0.351, 7.371, 6.715], [8.574, 10.638, 11.074], [9.028, 1.978, 8.07], [4.511, 6.464, 4.551], [5.71, 0.134, 8.861], [0.401, 9.641, 0.506], [8.642, 9.42, 6.532], [9.156, 0.619, 3.209]], "N": [[7.328, 5.068, 5.986], [9.732, 3.056, 3.508], [3.79, 0.473, 3.134], [1.263, 4.485, 6.943], [7.921, 7.439, 7.781], [1.793, 9.184, 7.692], [5.546, 2.553, 1.635], [5.267, 9.726, 1.932], [10.92, 10.15, 6.292], [0.689, 0.842, 4.119], [8.405, 8.455, 4.406], [5.645, 5.776, 8.935], [7.892, 3.889, 0.619], [2.308, 5.153, 0.1], [3.249, 4.138, 8.99], [10.444, 6.529, 8.649], [7.808, 0.606, 1.304], [2.475, 2.618, 1.864], [6.864, 11.182, 3.867], [1.453, 1.121, 7.194], [5.425, 5.51, 0.245], [2.397, 10.177, 5.059], [11.397, 7.575, 1.542], [7.186, 9.134, 9.945]], "O": [[9.679, 3.627, 6.44], [8.052, 4.256, 8.67], [10.589, 0.128, 9.099], [8.114, 8.958, 1.676], [7.582, 4.597, 3.333], [1.734, 10.229, 2.348], [10.167, 8.998, 10.576], [9.391, 6.261, 2.871], [8.097, 6.53, 10.987], [4.462, 4.65, 3.092], [6.047, 2.469, 4.557], [11.065, 4.396, 0.896], [10.504, 10.195, 2.864], [2.218, 1.702, 10.04], [0.253, 0.672, 0.837], [0.097, 8.164, 4.31], [4.429, 9.627, 8.367], [6.537, 2.241, 7.315], [8.431, 1.348, 5.511], [4.896, 9.04, 4.614], [3.014, 7.79, 2.945], [9.823, 6.381, 5.685], [4.475, 7.886, 10.303], [5.073, 7.657, 6.734], [5.98, 3.092, 10.117], [2.808, 2.642, 4.901], [6.413, 6.996, 3.204], [1.41, 10.677, 9.922], [1.154, 5.179, 3.422], [4.465, 4.747, 6.27], [11.36, 2.745, 9.396], [4.529, 0.236, 6.363], [2.628, 7.151, 5.978], [1.723, 8.127, 11.035], [2.48, 6.834, 8.88], [5.379, 0.614, 11.306], [7.155, 11.06, 7.157], [7.845, 1.034, 9.903]], "Zr": [[3.553, 9.073, 6.475], [1.591, 2.958, 8.352], [8.921, 7.713, 9.632], [6.052, 4.235, 7.428], [2.702, 0.729, 5.56], [2.702, 8.928, 9.496], [3.858, 5.881, 10.315], [8.153, 3.307, 4.95], [4.177, 2.641, 3.384], [5.938, 7.826, 8.516], [5.761, 0.229, 1.969], [0.41, 1.045, 10.395]]}}, "structure_relaxed_by_dft": {"cubic_cell_side_angstrom": 11.49, "positions_angstrom": {"Hf": [[9.329, 4.308, 2.064], [8.112, 6.351, 4.426], [1.296, 7.018, 3.269], [0.398, 10.234, 4.402], [6.07, 4.644, 1.913], [7.077, 2.114, 0.135], [3.602, 9.777, 3.182], [6.33, 0.706, 5.683], [2.793, 5.454, 7.133], [8.906, 5.56, 7.328], [7.062, 4.966, 10.391], [6.747, 9.155, 3.413], [1.355, 4.275, 1.491], [0.601, 10.82, 7.723], [1.692, 0.814, 2.308], [9.838, 8.216, 2.705]], "La": [[0.207, 3.389, 5.033], [0.269, 6.115, 10.52], [3.886, 2.769, 11.192], [6.12, 7.993, 0.435], [0.255, 7.405, 6.661], [8.588, 10.629, 11.301], [9.118, 2.059, 8.178], [4.591, 6.542, 4.624], [5.812, 0.128, 9.052], [0.55, 9.437, 0.513], [8.599, 9.493, 6.451], [9.175, 0.615, 3.381]], "N": [[7.313, 5.133, 5.944], [9.641, 3.013, 3.61], [3.771, 0.551, 3.195], [1.11, 4.379, 7.065], [7.833, 7.549, 7.713], [1.917, 9.179, 7.508], [5.512, 2.664, 1.667], [5.322, 9.804, 1.929], [10.917, 10.145, 6.203], [0.703, 0.854, 4.062], [8.454, 8.418, 4.381], [5.721, 5.811, 8.92], [7.829, 3.985, 0.655], [2.296, 4.917, 11.322], [3.538, 4.001, 8.688], [10.366, 6.652, 8.569], [7.838, 0.761, 1.475], [2.456, 2.65, 1.825], [6.892, 11.145, 3.949], [1.435, 1.116, 7.125], [5.385, 5.556, 0.195], [2.39, 10.145, 4.966], [0.081, 7.415, 1.679], [7.149, 9.215, 9.976]], "O": [[9.569, 3.636, 6.485], [8.227, 4.248, 8.814], [10.611, 0.087, 8.993], [8.139, 8.924, 1.71], [7.546, 4.568, 3.34], [1.844, 10.249, 2.265], [10.126, 9.001, 10.675], [9.399, 6.185, 2.822], [8.114, 6.617, 10.923], [4.411, 4.759, 3.097], [5.982, 2.42, 4.565], [10.972, 4.247, 0.843], [10.533, 10.154, 2.74], [2.312, 1.618, 9.996], [0.264, 0.581, 0.776], [0.005, 8.156, 4.278], [4.444, 9.762, 8.466], [6.304, 2.102, 7.414], [8.33, 1.335, 5.699], [4.972, 9.044, 4.631], [3.1, 7.77, 2.927], [9.842, 6.296, 5.661], [4.432, 7.849, 10.203], [4.61, 7.66, 6.864], [6.012, 3.141, 10.042], [2.77, 2.745, 4.923], [6.42, 6.978, 3.123], [1.434, 10.537, 9.834], [1.086, 5.022, 3.349], [4.469, 4.777, 6.249], [11.394, 2.666, 9.371], [4.382, 0.093, 6.264], [2.218, 6.618, 5.457], [1.69, 7.914, 10.819], [2.412, 6.696, 8.698], [5.444, 0.681, 11.395], [6.91, 10.826, 7.13], [7.932, 1.057, 10.023]], "Zr": [[3.784, 9.516, 6.455], [1.681, 2.863, 8.304], [8.88, 7.838, 9.57], [5.517, 4.001, 7.802], [2.599, 0.802, 5.392], [2.69, 8.85, 9.346], [3.86, 5.849, 10.19], [7.969, 3.325, 5.02], [4.116, 2.767, 3.377], [5.9, 7.861, 8.452], [5.78, 0.353, 2.132], [0.484, 0.939, 10.322]]}}, "run_times": ["melt and quench on the learned potential PET-MAD-S 1.6 (with VASP's single points, to correct its pressure), 6 runs (97 to 102 atoms): 8,054 to 9,071 s each on 4 vCPUs (AMD EPYC).", "r²SCAN+rVV10 relaxation in VASP, 6 runs (97 to 102 atoms): 474 to 3,366 s each on 16 vCPUs (AMD EPYC).", "r²SCAN response to a field in VASP, 4 runs (97 to 102 atoms): 3,848 to 6,515 s each on 16 vCPUs (AMD EPYC).", "r²SCAN+rVV10 force constants in VASP, 4 runs (97 to 102 atoms): 832 to 1,447 s each on 16 vCPUs (AMD EPYC, Intel Xeon).", "r²SCAN+rVV10 elastic constants in VASP, 6 runs (97 to 102 atoms): 1,630 to 5,291 s each on 16 vCPUs (AMD EPYC).", "HSE06 levels in VASP, 4 runs (97 to 102 atoms): 519 to 688 s each on 16 vCPUs (AMD EPYC).", "r²SCAN optical spectrum in VASP, 4 runs (97 to 102 atoms): 978 to 2,301 s each on 16 vCPUs (AMD EPYC)."]}